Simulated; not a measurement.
{"formula": "Bi3O4F", "space_group": "R-3m", "property": "Seebeck coefficient against doping and temperature", "of": {"carriers": "holes"}, "method": {"name": "Boltzmann equation at a constant relaxation time, on r²SCAN's bands with spin–orbit coupling", "program": "The DFT code and BoltzTraP2 26.3.1", "known_error": "In our only tests with gaps over 1 eV in r²SCAN, on three oxides and TiCoSb, whose gaps reach 2.2 eV, it fell short of all 14 measured coefficients, typically by a third. Our checks add no k-points between the lines that a note describes, so a value can occasionally be off by several times what they show, above all where many bands cross near an edge, as in a supercell."}, "notes": ["Each mass is that of one parabolic band with as many holes and the same conductivity or Seebeck coefficient.", "The values without an axis are for grains of all orientations side by side.", "While one sign of carrier conducts, the coefficient depends on how the relaxation time changes with energy, and not on its length. The second set of values has scattering in proportion to the density of states, which in doped crystals missed measurements by more, nearly always falling short, and sometimes had the wrong sign.", "Doping only moves the Fermi level in the static crystal's bands, which is crude at 10²¹ per cm³. Phonon drag and polarons are left out, and whether the crystal can be so doped or so heated isn't calculated.", "The remaining notes are on the crystal's structure and ground state.", "With spin–orbit coupling a gap in r²SCAN is usually too narrow, so it needn't be nearer the real one than the gap without."], "caution": "Some of these results are doubtful; see the notes after them.", "structure": {"cell": {"a": 3.927, "c": 28.247}, "sites": [["Bi", "3a", 0, 0, 0], ["Bi", "6c", 0, 0, 0.2249], ["O", "6c", 0, 0, 0.0931], ["O", "6c", 0, 0, 0.3], ["F", "3b", 0, 0, 0.5]], "relaxed_in": "r²SCAN", "starting_structure": "a calculated one from the Alexandria database"}, "values": {"net_doping_per_cm3": [1e+18, 1e+19, 1e+20, 1e+21], "seebeck_coefficient_microvolt_per_K": {"300 K": [720, 522, 327, 149], "600 K": [802, 603, 405, 211], "900 K": [835, 636, 438, 240]}, "seebeck_coefficient_with_scattering_by_density_of_states_microvolt_per_K": {"300 K": [629, 432, 242, 91], "600 K": [756, 558, 362, 182], "900 K": [814, 616, 418, 228]}, "seebeck_coefficient_by_axis_microvolt_per_K": {"a": {"300 K": [733, 535, 340, 161], "600 K": [812, 613, 415, 220], "900 K": [840, 642, 444, 245]}, "c": {"300 K": [681, 483, 287, 100], "600 K": [754, 555, 357, 162], "900 K": [802, 604, 406, 212]}}, "conductivity_over_relaxation_time_1e18_per_ohm_m_s": {"300 K": [0.012, 0.12, 1.2, 10], "600 K": [0.0089, 0.089, 0.88, 8.3], "900 K": [0.0074, 0.073, 0.73, 7.0]}, "conductivity_over_relaxation_time_by_axis_1e18_per_ohm_m_s": {"a": {"300 K": [0.013, 0.13, 1.3, 12], "600 K": [0.011, 0.11, 1.1, 10], "900 K": [0.0094, 0.094, 0.94, 9.1]}, "c": {"300 K": [0.009, 0.089, 0.86, 6.3], "600 K": [0.0047, 0.047, 0.46, 3.8], "900 K": [0.0032, 0.032, 0.31, 2.8]}}, "fermi_level_below_the_valence_band_top_eV": {"300 K": [-0.14, -0.08, -0.02, 0.05], "600 K": [-0.36, -0.24, -0.12, 0.01], "900 K": [-0.59, -0.41, -0.23, -0.04]}, "conductivity_mass_in_electron_masses": {"300 K": [2.4, 2.4, 2.4, 2.7], "600 K": [3.2, 3.2, 3.2, 3.4], "900 K": [3.8, 3.8, 3.9, 4.0]}, "seebeck_mass_in_electron_masses": {"300 K": [5.8, 5.8, 5.8, 6.0], "600 K": [5.4, 5.4, 5.4, 5.3], "900 K": [4.7, 4.7, 4.7, 4.5]}, "highest_power_factor_over_relaxation_time_1e10_W_per_m_K2_s": {"300 K": 23, "600 K": 37, "900 K": 40}, "doping_at_that_power_factor_per_cm3": {"300 K": 9e+20, "600 K": 1e+21, "900 K": 1e+21}, "seebeck_coefficient_at_that_power_factor_microvolt_per_K": {"300 K": 154, "600 K": 211, "900 K": 240}, "gap_of_these_bands_eV": 2.44}, "ground_state": {"method": "r²SCAN", "program": "dft", "energy_above_hull_meV_per_atom": 32, "magnetic_order": "none"}, "notes_on_the_results": {"notes": ["The bands have a gap of 2.44 eV, against a gap of 2.69 eV without spin–orbit coupling.", "Within 0.3 eV of their top, the valence bands have maxima at Γ (one valley) and at the zone-boundary point k = (0.5, 0, 0.5) (3 valleys, 0.02 eV lower). Here k is in the reciprocal axes of the conventional cell. Valleys with a barrier of under 15 meV between them count as one. Where two bands cross, the interpolation can make the crossing look like a valley.", "The sums count the calculated bands' states within 1.2 eV of the band edges, with BoltzTraP2's limit on the Fermi function's argument (fd._FD_XMAX) set to 60. For the second set, our script finds the mean squared velocity at each energy in bins of 0.005 meV, on up to eight randomly shifted k-meshes.", "BoltzTraP2 interpolated the bands from 1,598 k-points that symmetry leaves distinct, and misses further points near the edges by about 1 meV. The crystal's lattice planes lie up to 9.4 Å apart, so each k-point near a band edge was put on a line of 16 across the zone, at right angles to those planes. As a check, the sums were repeated with lines of half as many, and with a Fourier series that is smoother from one line to the next, each time with other random shifts. That changes the given tables of Seebeck coefficients and conductivities by 1% or less, with a coefficient's size taken as at least 86 μV/K and at most 500.", "The highest power factor is sought among the dopings of 10¹⁷ to 10²¹ per cm³ that give the coefficient the carriers' own sign, and leave the Fermi level within 0.5 eV of the gap. At 600 and 900 K it is still rising at one of those limits.", "The remaining notes are on the crystal's structure and ground state.", "Another structure of this formula, one from the Materials Project in space group P2/c, lies 18 meV per atom below the crystal.", "Without spin–orbit coupling, a wide gap in r²SCAN of an oxide of Bi is typically within about 10% of the measured edge of absorption."]}, "run_times": {"this_property": ["r²SCAN+SOC single point with band energies, 3 runs (8 atoms, 100 k-points): from 8 s (bands at 48 k-points) to 19 s (bands at 135 k-points) on 16 vCPUs (Intel Xeon), summing to 38 s.", "r²SCAN+SOC single point with band energies, 6 runs (8 atoms, 100 k-points): from 56 s to 2.7 min (both of those: bands at 225 k-points) on 4 vCPUs (Intel Xeon), summing to 11 min.", "BoltzTraP2, band interpolation and Boltzmann transport, 3 runs (8 atoms, 5 bands): from 20 s (806 irreducible k-points) to 32 s (1,598 irreducible k-points) on 4 vCPUs (AMD EPYC), summing to 80 s.", "BoltzTraP2, band interpolation and search for valleys (8 atoms, 5 bands, 251 irreducible k-points): 4 s on 4 vCPUs (Intel Xeon).", "Together these used 61 vCPU-minutes."]}}